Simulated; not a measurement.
{"material": "ZrO2 with N on 1.56% of the anion sites and F on 1.56% of the anion sites, stress-free", "series": ["Fluorite oxides with 1 N on anion sites and 1 F on anion sites, in a cell of 32 formula units, stress-free: the host changes", "ZrO2 with 1 N on anion sites and 1 X on anion sites, in a cell of 32 formula units, stress-free: the element X changes", "ZrO2 with n N on anion sites and n F on anion sites, in a cell of 32 formula units, stress-free: the number n changes"], "method": "Plane-wave PAW DFT in our DFT code, with static nuclei, in a neutral periodic cell of 32 formula units, Zr32O62NF. Structures were searched with the learned potential PET-MAD, which also proposed the steps, and relaxed on r²SCAN+rVV10's forces at the k-point (¼, ¼, ¼). Values in r²SCAN, PBEsol and LDA are each relaxed again in that functional, on its own lattice, and HSE06's are single points on the r²SCAN+rVV10 structures. Energies, gaps and charges are taken on four k-points that include Γ, after a search for lower electronic states, which also tries spin in the main method, and in the others if the gap is narrow. A gap is between the last filled and the first empty level there, a defect's included. The smooth cutoff is centred at 570 eV, or 510 eV in HSE06. The cell's edges are free and its angles held. The polar phase's long axis is a, its polar and spacer layers alternate along b, and its polar axis is c. Space groups are those of the pure oxides. The starting state was tested for a plateau by relaxing its atoms further, towards 0.001 eV/Å, and then its cell if they moved, and any fall of over 0.5 meV per formula unit was kept. The reversed states and any minimum on a route weren't tested so. Coordinations are Hoppe's effective ones, with their weighted bond lengths. The dopants' and vacancies' sites aren't searched again in the reversed state, so it can differ in energy. Uniform reversal is a climbing elastic band on which the rows of anions along c are held in step, as is the ions' net shift along a and b. The atoms are otherwise free. A barrier is its top over the starting state. That top wasn't tested for a second unstable direction, so a lower way may lie beside it. The polarisation is half the charge that a reversal moves along c, by Berry phases. Those phases, and the images' and the reversed state's energies, are at (¼, ¼, ¼). The steepest slope is the field along c at which the band's own path would run downhill throughout. Nothing is relaxed in a field, so it only estimates the intrinsic coercive field. Real films switch by nuclei and moving walls, at lower fields. The free path holds no atoms, and its barrier depends on the cell's size. It was searched with PET-MAD, on which its way between the saddles rests. The other methods have only the saddle that is highest in the main one.", "known_errors": ["The checks against measurements give mean differences, for r²SCAN+rVV10 unless another method is named. Our marks were set beforehand. A value's is in brackets, and changes between compositions or stresses have to be within 50% of their size, with 80% going the right way.", "The polarisation by the tetragonal route, against spontaneous ones inferred from Y-doped HfO2 films: 12% off on 3 values (mark 20%). This met our marks.", "That polarisation, against √3 times the remanent one of (111) HfO2 films with Ce, Y or Zr: 2.1 times as large on 5 values (mark 20%); the changes are 46% off; 2 of 2 go the right way. This missed our marks. A remanent value counts only the part of a film that is polar and switches.", "The steepest slope of a uniform reversal's energy against its polarisation, on the route where it's least, against the coercive fields along c of (111) HfO2 films with Ce, Y or Zr: 7.7 times as large on 5 values (mark 50%). This missed our marks. Films switch by nuclei and moving walls.", "Barriers have no measured values. Other dopants weren't checked, nor the effects of vacancies or strain.", "VASP's r²SCAN+rVV10 differs by 4% on 22 barriers (of 74 meV per formula unit on average).", "In undoped crystals, on 24 barriers (of 106 meV per formula unit on average), the differences from the RPA are 5% for r²SCAN+rVV10, 7% for r²SCAN, 5% for PBEsol, 9% for LDA and 12% for HSE06.", "The free path is searched twice, the second time harder, and the lower sound one is kept. ", "Our DFT code warns that the Berry phases' mesh is coarse, but 2×2×4 k-points changed 15 polarisations by 0.3% at most.", "Another quasi-random arrangement of the dopants changed 48 uniform barriers by 11% on average, and 37 meV per formula unit at most."], "starting_state": {"r²SCAN+rVV10": {"a_b_c_A": [5.271, 5.065, 5.091], "volume_per_cation_site_A3": 33.98, "by_element": {"Zr": {"coordination": 6.7, "bond_A": 2.148, "bader_charge_e": 2.69}, "O": {"coordination": 3.4, "bond_A": 2.146, "bader_charge_e": -1.35}, "N": {"coordination": 3.9, "bond_A": 2.12, "bader_charge_e": -1.67}, "F": {"coordination": 3.0, "bond_A": 2.256, "bader_charge_e": -0.82}}, "mean_anion_shifts_from_fluorite_A": {"tetragonal_along_a": 0.355, "polar_along_c": 0.285, "antipolar_along_c": 0.28}}, "gap_eV": {"r²SCAN+rVV10": 4.15, "HSE06": 5.17}}, "uniform_reversal": {"by the tetragonal structure": {"motion": "The threefold oxygens go back through their fluorite sites, and the same layers end polar.", "barrier_meV_per_formula_unit": {"r²SCAN+rVV10": 42.8, "r²SCAN": 42.4, "PBEsol": 42.1, "LDA": 38.3, "HSE06": 42.7}, "polarisation_uC_per_cm2": {"r²SCAN+rVV10": 51.9, "r²SCAN": 50.0, "PBEsol": 52.7, "LDA": 54.5}, "steepest_slope_as_a_field_there_and_back_MV_per_cm": {"r²SCAN+rVV10": [11.1, 10.4], "r²SCAN": [10.8, 9.7], "PBEsol": [10.9, 10.3], "LDA": [11.0, 10.4]}, "reversed_state's_energy_meV_per_formula_unit": {"r²SCAN+rVV10": 2.4, "r²SCAN": 2.3, "PBEsol": 2.3, "LDA": 2.4}, "r²SCAN+rVV10": {"tetragonal_minimum": "yes", "anions'_mean_travel_against_the_cations_A": 0.569, "effective_charge_of_an_anion_over_that_travel_e": -1.94, "images": {"charge_switched_uC_per_cm2": [0.0, 7.2, 14.1, 21.3, 29.3, 39.2, 51.6, 64.4, 74.4, 82.5, 89.7, 96.6, 103.8], "energy_meV_per_formula_unit": [0.0, 6.9, 22.0, 36.8, 42.8, 37.4, 31.2, 36.9, 42.1, 37.0, 23.4, 9.0, 2.4], "largest_force_left_eV_per_A": 0.04}}, "top": {"r²SCAN+rVV10": {"a_b_c_A": [5.238, 5.093, 5.099], "volume_per_cation_site_A3": 34.01, "by_element": {"Zr": {"coordination": 6.4, "bond_A": 2.14, "bader_charge_e": 2.69}, "O": {"coordination": 3.2, "bond_A": 2.139, "bader_charge_e": -1.35}, "N": {"coordination": 3.9, "bond_A": 2.12, "bader_charge_e": -1.69}, "F": {"coordination": 2.9, "bond_A": 2.253, "bader_charge_e": -0.82}}, "mean_anion_shifts_from_fluorite_A": {"tetragonal_along_a": 0.299, "polar_along_c": 0.116, "antipolar_along_c": 0.085}}, "gap_eV": {"r²SCAN+rVV10": 4.37, "HSE06": 5.41}}}, "with the layers changing roles": {"motion": "The spacer layers turn polar as the polar ones turn into spacers. Halfway is the Pbcn structure, or the tetragonal one where the antipolar shift vanishes.", "barrier_meV_per_formula_unit": {"r²SCAN+rVV10": 54.5, "r²SCAN": 52.4, "PBEsol": 54.0, "HSE06": 52.8}, "polarisation_uC_per_cm2": {"r²SCAN+rVV10": 52.6, "r²SCAN": 50.5, "PBEsol": 53.3, "LDA": 55.4}, "steepest_slope_as_a_field_there_and_back_MV_per_cm": {"r²SCAN+rVV10": [11.1, 8.1], "r²SCAN": [11.1, 7.7], "PBEsol": [10.9, 7.9], "LDA": [10.7, 7.9]}, "reversed_state's_energy_meV_per_formula_unit": {"r²SCAN+rVV10": 25.6, "r²SCAN": 25.3, "PBEsol": 26.7, "LDA": 27.4}, "antipolar_shift_near_halfway_A": {"r²SCAN+rVV10": 0.02, "r²SCAN": 0.01, "PBEsol": 0.01, "LDA": 0.0}, "r²SCAN+rVV10": {"anions'_mean_travel_against_the_cations_A": 0.568, "effective_charge_of_an_anion_over_that_travel_e": -1.96, "images": {"charge_switched_uC_per_cm2": [0.0, 2.5, 5.2, 9.9, 15.9, 24.0, 35.5, 61.5, 78.2, 77.4, 79.4, 86.6, 92.8, 98.9, 105.1], "energy_meV_per_formula_unit": [0.0, 1.0, 3.7, 12.4, 26.4, 40.2, 40.8, 36.1, 54.6, 54.4, 54.6, 49.6, 39.6, 30.0, 25.6], "largest_force_left_eV_per_A": 0.06}}, "top": {"r²SCAN+rVV10": {"a_b_c_A": [5.253, 5.094, 5.103], "volume_per_cation_site_A3": 34.14, "by_element": {"Zr": {"coordination": 6.3, "bond_A": 2.137, "bader_charge_e": 2.69}, "O": {"coordination": 3.2, "bond_A": 2.137, "bader_charge_e": -1.35}, "N": {"coordination": 3.3, "bond_A": 2.086, "bader_charge_e": -1.68}, "F": {"coordination": 3.6, "bond_A": 2.314, "bader_charge_e": -0.83}}, "mean_anion_shifts_from_fluorite_A": {"tetragonal_along_a": 0.312, "polar_along_c": -0.139, "antipolar_along_c": 0.11}}, "gap_eV": {"r²SCAN+rVV10": 4.08, "HSE06": 5.06}}}, "across the cation planes": {"motion": "The threefold oxygens go on through a plane of cations, by the Pbcm structure. That moves charge the opposite way to the other two routes.", "barrier_meV_per_formula_unit": {"r²SCAN+rVV10": 129.9, "r²SCAN": 141.6, "PBEsol": 134.0, "LDA": 131.7, "HSE06": 161.6}, "polarisation_uC_per_cm2": {"r²SCAN+rVV10": 65.8, "r²SCAN": 67.0, "PBEsol": 65.6, "LDA": 65.6}, "steepest_slope_as_a_field_there_and_back_MV_per_cm": {"r²SCAN+rVV10": [13.9, 13.7], "r²SCAN": [14.8, 14.6], "PBEsol": [14.7, 14.7], "LDA": [15.6, 15.5]}, "reversed_state's_energy_meV_per_formula_unit": {"r²SCAN+rVV10": 3.0, "r²SCAN": 3.1, "PBEsol": 2.9, "LDA": 2.9}, "r²SCAN+rVV10": {"anions'_mean_travel_against_the_cations_A": 0.701, "effective_charge_of_an_anion_over_that_travel_e": -1.99, "images": {"charge_switched_uC_per_cm2": [0.0, 8.8, 19.6, 33.7, 49.4, 66.2, 82.3, 97.7, 111.8, 122.8, 131.6], "energy_meV_per_formula_unit": [0.0, 8.7, 34.8, 76.3, 114.4, 129.8, 115.4, 78.6, 37.6, 11.4, 3.0], "largest_force_left_eV_per_A": 0.03}}, "top": {"r²SCAN+rVV10": {"a_b_c_A": [5.298, 5.008, 5.005], "volume_per_cation_site_A3": 33.2, "by_element": {"Zr": {"coordination": 6.1, "bond_A": 2.127, "bader_charge_e": 2.67}, "O": {"coordination": 3.0, "bond_A": 2.113, "bader_charge_e": -1.34}, "N": {"coordination": 4.0, "bond_A": 2.106, "bader_charge_e": -1.65}, "F": {"coordination": 2.2, "bond_A": 2.201, "bader_charge_e": -0.82}}, "mean_anion_shifts_from_fluorite_A": {"tetragonal_along_a": 0.37, "polar_along_c": 0.627, "antipolar_along_c": 0.627}}, "gap_eV": {"r²SCAN+rVV10": 4.09, "HSE06": 5.08}}}}, "easiest_uniform_route": {"r²SCAN+rVV10": "by the tetragonal structure", "r²SCAN": "by the tetragonal structure", "PBEsol": "by the tetragonal structure", "LDA": "by the tetragonal structure", "HSE06": "by the tetragonal structure"}, "lowest_free_path_found": {"search": "PET-MAD relaxed 14 paths, towards 3 reversed states. The one that was kept, by its r²SCAN+rVV10 top, began as the route by the tetragonal structure, taken as a moving front. It has 2 high summits in PET-MAD, of which r²SCAN+rVV10 refined 1.", "barrier_meV_per_formula_unit": {"r²SCAN+rVV10": 41.4, "r²SCAN": 41.1, "PBEsol": 40.5, "LDA": 36.1, "HSE06": 41.0}, "note": "Its rows of oxygen are in step at its top, as at a saddle of uniform reversal, though a single atom can lead the motion there.", "r²SCAN+rVV10": {"barrier_eV_per_cell": 1.32, "rows_of_oxygen_at_the_top": {"under a fifth of the way": 0, "on their way": 8, "over four fifths of the way": 0}}, "top": {"r²SCAN+rVV10": {"a_b_c_A": [5.238, 5.093, 5.1], "volume_per_cation_site_A3": 34.02, "by_element": {"Zr": {"coordination": 6.4, "bond_A": 2.14, "bader_charge_e": 2.69}, "O": {"coordination": 3.2, "bond_A": 2.14, "bader_charge_e": -1.35}, "N": {"coordination": 3.9, "bond_A": 2.116, "bader_charge_e": -1.69}, "F": {"coordination": 2.9, "bond_A": 2.25, "bader_charge_e": -0.82}}, "mean_anion_shifts_from_fluorite_A": {"tetragonal_along_a": 0.301, "polar_along_c": 0.122, "antipolar_along_c": 0.088}}, "gap_eV": {"r²SCAN+rVV10": 4.4, "HSE06": 5.44}}}, "changes": {"from": "ZrO2, stress-free", "the barrier to uniform reversal by the tetragonal structure, in meV per formula unit": {"r²SCAN+rVV10": 0.6, "r²SCAN": 1.6, "PBEsol": 0.6, "LDA": -0.7, "HSE06": 1.6, "methods_agree_on_the_sign": "too close to tell"}, "the barrier to uniform reversal with the layers changing roles, in meV per formula unit": "Not compared, as the two cases' bands pass by different structures halfway.", "the barrier to uniform reversal across the cation planes, in meV per formula unit": {"r²SCAN+rVV10": 0.8, "r²SCAN": -0.8, "PBEsol": -0.8, "LDA": 1.0, "HSE06": -2.2, "methods_agree_on_the_sign": "too close to tell"}, "the barrier on the lowest free path found, in meV per formula unit": {"r²SCAN+rVV10": -0.8, "r²SCAN": 0.3, "PBEsol": -1.1, "LDA": -2.2, "HSE06": 0.1, "methods_agree_on_the_sign": "too close to tell"}, "the polarisation that reverses by the tetragonal structure, in μC/cm²": {"r²SCAN+rVV10": -1.8, "r²SCAN": -1.7, "PBEsol": -1.8, "LDA": -1.9, "methods_agree_on_the_sign": "yes"}, "the polarisation that reverses across the cation planes, in μC/cm²": {"r²SCAN+rVV10": -0.7, "r²SCAN": -0.8, "PBEsol": -0.6, "LDA": -0.5, "methods_agree_on_the_sign": "yes"}}, "r²SCAN+rVV10_structure_at_the_top_by_the_tetragonal_structure": {"cell_A": [[10.477, 0.0, 0.0], [0.0, 10.185, 0.0], [0.0, 0.0, 10.199]], "fractional_positions": {"Zr": "0.0051 0.0010 0.0146; 0.0065 0.0038 0.5093; 0.9950 0.2521 0.2629; 0.9948 0.2494 0.7604; 0.0049 0.5039 0.0111; 0.0073 0.5063 0.5081; 0.9947 0.7445 0.2624; 0.9947 0.7464 0.7609; 0.2444 0.0031 0.2611; 0.2423 0.0000 0.7570; 0.2524 0.2384 0.0014; 0.2560 0.2473 0.5096; 0.2323 0.5174 0.2715; 0.2431 0.5027 0.7606; 0.2572 0.7473 0.0097; 0.2533 0.7452 0.5084; 0.5069 0.0019 0.0129; 0.5045 0.9988 0.5129; 0.5001 0.2432 0.2679; 0.4941 0.2466 0.7615; 0.5085 0.5064 0.0078; 0.5052 0.5014 0.5104; 0.4943 0.7455 0.2605; 0.4933 0.7468 0.7592; 0.7470 0.0009 0.2630; 0.7457 0.0029 0.7615; 0.7567 0.2459 0.0105; 0.7568 0.2467 0.5128; 0.7415 0.5025 0.2617; 0.7445 0.5032 0.7606; 0.7572 0.7485 0.0105; 0.7562 0.7475 0.5119", "O": "0.1494 0.1340 0.1389; 0.1030 0.1332 0.3879; 0.1474 0.1332 0.6387; 0.1038 0.1319 0.8901; 0.0881 0.3910 0.1553; 0.1563 0.3813 0.4013; 0.0903 0.3882 0.6539; 0.1599 0.3845 0.9034; 0.1433 0.6359 0.1352; 0.1472 0.6353 0.6448; 0.1039 0.6308 0.8896; 0.0907 0.8896 0.1586; 0.1634 0.8947 0.4100; 0.0886 0.8884 0.6558; 0.1617 0.8867 0.9050; 0.3990 0.1250 0.1362; 0.3550 0.1187 0.3877; 0.3975 0.1181 0.6378; 0.3531 0.1132 0.8857; 0.4074 0.3640 0.4014; 0.3400 0.3624 0.6551; 0.4103 0.3584 0.9123; 0.3935 0.6131 0.1417; 0.3586 0.6182 0.3919; 0.3961 0.6160 0.6403; 0.3548 0.6153 0.8903; 0.3412 0.8640 0.1542; 0.4102 0.8622 0.4039; 0.3416 0.8634 0.6548; 0.4134 0.8597 0.9072; 0.6499 0.1323 0.1423; 0.6045 0.1286 0.3921; 0.6471 0.1320 0.6414; 0.6028 0.1342 0.8917; 0.5790 0.3894 0.1582; 0.6569 0.3824 0.4041; 0.5890 0.3869 0.6566; 0.6611 0.3901 0.9080; 0.6453 0.6322 0.1368; 0.6035 0.6293 0.3875; 0.6462 0.6307 0.6371; 0.6052 0.6347 0.8867; 0.5903 0.8870 0.1564; 0.6598 0.8849 0.4049; 0.5912 0.8856 0.6552; 0.6623 0.8902 0.9070; 0.8998 0.1209 0.1394; 0.8536 0.1191 0.3899; 0.8979 0.1179 0.6394; 0.8538 0.1172 0.8894; 0.8351 0.3632 0.1559; 0.9066 0.3654 0.4053; 0.8384 0.3603 0.6586; 0.9106 0.3622 0.9062; 0.8943 0.6181 0.1386; 0.8513 0.6192 0.3880; 0.8963 0.6173 0.6389; 0.8537 0.6183 0.8883; 0.8410 0.8669 0.1515; 0.9092 0.8654 0.4041; 0.8397 0.8617 0.6569; 0.9122 0.8619 0.9062", "N": "0.1083 0.6338 0.3892", "F": "0.3293 0.3603 0.1577"}}, "run_times": ["tighter r²SCAN+rVV10 relaxations of the phases in our DFT code, 4 runs (96 atoms): 53 to 86 s each on 8 vCPUs (AMD EPYC 9755).", "one route's r²SCAN+rVV10 relaxations and elastic bands in our DFT code, with starts and steps from PET-MAD, 3 runs (96 atoms): 532 to 1,738 s each on 8 vCPUs (AMD EPYC 9755).", "a search for paths with PET-MAD, and its r²SCAN+rVV10 saddles in our DFT code, 2 runs (96 atoms): 807 to 1,976 s each on 16 vCPUs (Intel Xeon 6975P-C, Intel Xeon Platinum 8259CL).", "r²SCAN+rVV10 single points in our DFT code, with a search for lower electronic states and Bader charges (96 atoms): 1,945 s on 8 vCPUs (AMD EPYC 9755).", "the phases, bands and saddle relaxed again in r²SCAN, in our DFT code, with steps from PET-MAD (96 atoms): 2,406 s on 8 vCPUs (AMD EPYC 9755).", "tighter r²SCAN relaxations of the phases in our DFT code (96 atoms): 299 s on 8 vCPUs (AMD EPYC 9755).", "r²SCAN single points in our DFT code, with a search for lower electronic states (96 atoms): 907 s on 8 vCPUs (AMD EPYC 9755).", "the phases, bands and saddle relaxed again in PBEsol, in our DFT code, with steps from PET-MAD (96 atoms): 2,039 s on 8 vCPUs (AMD EPYC 9755).", "tighter PBEsol relaxations of the phases in our DFT code (96 atoms): 138 s on 8 vCPUs (AMD EPYC 9755).", "PBEsol single points in our DFT code, with a search for lower electronic states (96 atoms): 164 s on 8 vCPUs (AMD EPYC 9755).", "the phases, bands and saddle relaxed again in LDA, in our DFT code, with steps from PET-MAD (96 atoms): 2,099 s on 8 vCPUs (AMD EPYC 9755).", "tighter LDA relaxations of the phases in our DFT code (96 atoms): 168 s on 8 vCPUs (AMD EPYC 9755).", "LDA single points in our DFT code, with a search for lower electronic states (96 atoms): 135 s on 8 vCPUs (AMD EPYC 9755).", "HSE06 single points in our DFT code, with a search for lower electronic states (96 atoms): 71 s on one H100.", "r²SCAN+rVV10 single points in our DFT code, with a search for lower electronic states and Berry phases (96 atoms): 2,185 s on 8 vCPUs (Intel Xeon 6975P-C).", "r²SCAN single points in our DFT code, with a search for lower electronic states and Berry phases (96 atoms): 2,526 s on 8 vCPUs (AMD EPYC 9755).", "PBEsol single points in our DFT code, with a search for lower electronic states and Berry phases (96 atoms): 438 s on 8 vCPUs (AMD EPYC 9755).", "LDA single points in our DFT code, with a search for lower electronic states and Berry phases (96 atoms): 449 s on 8 vCPUs (AMD EPYC 9755)."]}